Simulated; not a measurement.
{"formula": "AgCNH2S2", "space_group": "I-42d", "property": "large polarons", "method": {"name": "r²SCAN, by Fröhlich's model and Feynman's solution of it, from the band masses, the Born charges and the vibrations at Γ", "program": "dft", "known_error": "In our tests on six simple semiconductors and halides, the electrons' coupling lay within 20% of the value that follows from measurements in five (listed by Devreese, arXiv:cond-mat/0004497) and was half of it in CuCl (whose measured phonon we took from memory), and holes, edges of d or f bands and compounds of Pb, Bi or Po weren't tested."}, "notes": ["Masses are in electron masses, at the polar phonons' energy from each band edge, and α is the Fröhlich coupling. The model leaves out short-range forces, which can trap a carrier whatever its α.", "Here k is in the reciprocal vectors of the cell that is given.", "The remaining notes are on the crystal's structure and ground state.", "r²SCAN puts Cu's and Ag's filled d levels too high, so such a compound's gap is typically 0.6 to 1.1 eV too narrow, and can close."], "structure": {"cell": {"a": 8.057, "c": 12.046}, "sites": [["Ag", "8c", 0, 0, 0.151], ["C", "8d", 0.369, 0.25, 0.125], ["N", "8d", 0.5327, 0.25, 0.125], ["H", "16e", 0.0975, 0.6558, 0.589], ["S", "16e", 0.1006, 0.734, 0.9509]], "relaxed_in": "r²SCAN", "starting_structure": "a calculated one from the Materials Project"}, "values": {"electron_frohlich_coupling": 2.01, "electron_polaron_binding_meV": 45, "electron_polaron_mass_m_e": 1.1, "hole_frohlich_coupling": null, "hole_polaron_binding_meV": null, "hole_polaron_mass_m_e": null, "mean_longitudinal_polar_phonon_meV": 22}, "ground_state": {"method": "r²SCAN", "program": "dft", "energy_above_hull_meV_per_atom": 76, "magnetic_order": "none"}, "notes_on_the_results": {"notes": ["ε∞ is 5.03 and ε₀ is 8.67, and 1/ε∞ − 1/ε₀, as a mean over directions, is 0.0834. The longitudinal polar modes that screen most lie between 6 and 105 meV. One mean stands for them only roughly.", "Electrons, at a point near k = (0, 0, 0.54): the conductivity mass is 0.74, and α uses ⟨√m⟩² = 0.72. Summed over the polar modes, α is 2.01, and with a mean phonon of 22 meV the length √(ħ/2mω) is 15.7 Å. The polaron is bound by 44.6 meV, and its mass is 1.1.", "Holes, at a point near k = (0.2, 0, 0.2): the conductivity mass is 2.6, and α uses ⟨√m⟩² = 2.8. Summed over the polar modes, α is 3.96, and with a mean phonon of 22 meV the length √(ħ/2mω) is 7.9 Å. The polaron is bound by 91.3 meV, and its mass is 8.1. With the band's anisotropy, the coupling adds to the polaron's mass, to first order, as α = 4.89 would in a round band. By direction and band, the masses run from about 1.2 to 7.5 or more, so one mass stands for them only roughly. The band is no ellipsoid, and by a rough estimate its warping could change the polaron's mass by a tenth to a fifth. None of these numbers for the holes counts as a value, since in r²SCAN another valley, or a flat stretch of the band, lies within 0.05 eV of their edge, and the model leaves that out.", "Each band within 0.12 eV of an edge is calculated out to 0.4 Å⁻¹ from it, and interpolated smoothly between the calculated directions. The conductivity mass is from the carriers' mean squared speed in those bands, by Boltzmann's weights. Their kT is set to two fifths of the phonons' energy, so that a parabolic band's current would be carried at that energy.", "For the coupling and the range of masses, a band is taken as a parabola in each direction, which understates α and the polaron's mass where it flattens further out. Where it doesn't reach the phonons' energy, the parabola is fitted where it comes nearest to that, and is rough. In the coupling, a split-off band counts by its Boltzmann factor at 300 K, or is left out if it's over 0.04 eV away and flat in some direction. A polaron's mass is the conductivity mass times the factor that Feynman's whole solution gives for the ellipsoid that best fits its band."]}, "run_times": {"this_property": ["r²SCAN DFPT Γ-point phonons, permittivity and Born charges with their ground state (28 atoms, 75 k-points, further k-points of its own for the field's response): 73 s on 16 vCPUs (AMD EPYC).", "r²SCAN single point with band energies, 2 runs (28 atoms, 3×3×3 k-mesh): 21 s (bands at 50 k-points) and 83 s (bands at 196 k-points) on 16 vCPUs (Intel Xeon).", "r²SCAN single point with band energies (28 atoms, 3×3×3 k-mesh, bands at 1 k-point): 14 s on 4 vCPUs (Intel Xeon).", "Together these used 48 vCPU-minutes."]}}